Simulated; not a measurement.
{"formula": "SrMg2FeH8", "space_group": "P-3m1", "property": "Mössbauer parameters", "of": {"nucleus": "57Fe"}, "method": {"name": "r²SCAN", "program": "dft", "known_error": "In our tests its isomer shifts missed 37 measured ones by 0.07 mm/s on average, and its splittings were typically a quarter off, but far more in FeSi, FeP and FeSe and where d orbitals are nearly degenerate."}, "notes": ["The parameters are for atoms at rest. Velocities are for the γ ray of 14.41 keV. The splitting has the sign of eQVzz, for the excited level's tabulated quadrupole moment Q of +160 mb (Stone, IAEA, INDC(NDS)-0833, 2021).", "The isomer shift is against α-iron, at room temperature, from the density at the nucleus by a straight line that is fitted to the measured shifts of 37 sites.", "The remaining notes are on the crystal's structure and ground state.", "The gap in r²SCAN is typically 20 to 30% too narrow, by our tests."], "values": {"sites": {"Fe": {"isomer_shift_mm_per_s": -0.07, "quadrupole_splitting_mm_per_s": 0.05, "Vzz_1e21_V_per_m2": 0.33, "asymmetry": 0, "Vzz_axis": "along c"}}}, "structure": {"cell": {"a": 4.468, "c": 6.539}, "sites": [["Sr", "1a", 0, 0, 0], ["Mg", "2d", "1/3", "2/3", 0.3791], ["Fe", "1b", 0, 0, 0.5], ["H", "2d", "1/3", "2/3", 0.0882], ["H", "6i", 0.1611, 0.8389, 0.643]], "relaxed_in": "r²SCAN", "starting_structure": "a calculated one from the Materials Project"}, "ground_state": {"method": "r²SCAN", "program": "dft", "energy_above_hull_meV_per_atom": 0, "magnetic_order": "none"}, "notes_on_the_results": {"notes": ["By Löwdin's projections, Fe's d orbitals hold 7.30 electrons, and dxy + dx²−y² − (dxz + dyz)/2 − dz² is +0.07, with z along the axis of Vzz. These counts move charge from anions to cations, so they compare only between sites with like neighbours, and to about 0.03 electron. A positive imbalance makes Vzz more positive, but uneven p orbitals, which aren't counted, often outweigh it."]}, "run_times": {"this_property": ["r²SCAN single point with electric field gradients (12 atoms, 450 k-points): 9 s on 4 vCPUs (AMD EPYC).", "r²SCAN single point (12 atoms, 450 k-points): 10 s on 4 vCPUs (AMD EPYC).", "Together these used 76 vCPU-seconds."]}}